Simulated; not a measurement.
{"formula": "WMo2O8", "space_group": "P-1", "property": "electronic permittivity and Born charges", "method": {"name": "HSE06 perturbation theory, with the ions held, on the structure from r²SCAN+U+rVV10 (U = 3 eV on W and 2.7 eV on Mo)", "program": "dft", "known_error": "In our tests of HSE06 on 15 magnetic insulators, beside four in which it gave no value or didn't finish, the electronic permittivity was typically 6% from the measured one, and no crystal's mean error was much over 10%, except in two compounds of Eu, whose values were 20 and 51% too high, but no tested crystal had a moment on a 4d or 5d metal."}, "notes": ["The values leave out spin–orbit coupling.", "The remaining notes are on the crystal's structure and ground state.", "The crystal's structure is within 0.1 Å of space group C2/m.", "The magnetic orders were compared without spin–orbit coupling, which is strong on W, and can change which is lowest.", "r²SCAN+U+rVV10 can choose the wrong magnetic order, or give one to a crystal that really has none.", "With a U, an order of the d orbitals can distort a crystal far more than it really does."], "caution": "Some of these results are doubtful; see the notes after them.", "structure": {"cell": {"a": 5.338, "b": 5.499, "c": 5.531, "alpha": 65.94, "beta": 86.72, "gamma": 86.74}, "sites": [["W", "1a", 0, 0, 0], ["Mo", "2i", 0.3134, 0.6455, 0.6482], ["O", "2i", 0.1689, 0.8617, 0.3494], ["O", "2i", 0.1725, 0.3371, 0.8728], ["O", "2i", 0.2727, 0.838, 0.847], ["O", "2i", 0.3632, 0.385, 0.3968]], "relaxed_in": "r²SCAN+U+rVV10 (U = 3 eV on W and 2.7 eV on Mo)", "starting_structure": "a calculated one from the Open Quantum Materials Database"}, "values": {"electronic_permittivity": null, "refractive_index": null, "principal_refractive_indices": null, "birefringence": null, "reflectance_below_the_gap": null, "electronic_polarisability_Å3_per_formula_unit": null, "electronic_permittivity_tensor": null, "born_charges_e": null}, "ground_state": {"method": "r²SCAN+U+rVV10", "program": "dft", "energy_above_hull_meV_per_atom": 147, "magnetic_order": "ferromagnetic", "kind_of_order_is_decided_in_this_method": false}, "notes_on_the_results": {"notes": ["No permittivity is given. In HSE06 this magnet came out with no gap, or almost none. Its states weren't searched in that functional, so that needn't be the lowest.", "The remaining notes are on the crystal's structure and ground state.", "The crystal's relaxation began in space group P-3m1 with 11 atoms in the primitive cell, and didn't keep that symmetry.", "The crystal's strongest bonds, judged by their lengths, formed layers before its relaxation, and now form a three-dimensional network.", "The magnetic order is undecided, since the states that were compared may fill their orbitals differently.", "The gap in r²SCAN+U+rVV10 may be too narrow, but a U on Mo or W can also open a gap in a crystal that is really a metal."]}, "run_times": {"this_property": ["HSE06 single point (11 atoms, 4×4×4 k-mesh, spin-polarised): 9.5 min on 16 vCPUs (AMD EPYC)."]}}